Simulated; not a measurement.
{"formula": "BiCuOSe", "space_group": "P4/nmm", "property": "the elastic constants, and the bulk, shear and Young's moduli, in a hybrid", "method": {"name": "small strains in a hybrid, starting from the crystal as relaxed in HSEsol", "program": "dft", "run_in": "HSEsol", "as_run": ["The DFT code strained the relaxed crystal in HSEsol. Its stresses are corrected for a coarse k-mesh by runs of r²SCAN."], "in_general": "The crystal is strained slightly along each independent direction, in the hybrid that relaxed it and its own magnetic order. Each cell's atoms are relaxed on a coarse k-mesh, and r²SCAN's change of stress on a fine one corrects for that, except in a magnetic or correlated insulator, or where a strain nearly closes r²SCAN's gap. The moduli are Hill's means at 0 K. The DFT code relaxes the crystal and each strained cell's atoms, and gives the stresses. Our own scripts combine them and fit the constants."}, "notes": ["The DFT code strained the relaxed crystal in HSEsol. Its stresses are corrected for a coarse k-mesh by runs of r²SCAN."], "values": {"bulk_modulus_in_GPa": 95, "shear_modulus_in_GPa": 42, "Young's_modulus_in_GPa": 110}, "structure": {"origin_choice": 2, "cell": {"a": 3.878, "c": 8.888}, "sites": [["Bi", "2c", 0.25, 0.25, 0.3605], ["Cu", "2a", 0.75, 0.25, 0], ["O", "2b", 0.75, 0.25, 0.5], ["Se", "2c", 0.25, 0.25, 0.8246]], "relaxed_in": "HSEsol", "starting_structure": "a calculated one from the Materials Project"}, "notes_on_the_results": {"notes": ["Elastic constants in GPa (atoms relaxed under strains of about 1%, x along a and y in the plane of a and b): C₁₁ = 171, C₁₂ = 74.7, C₁₃ = 67.2, C₃₃ = 116, C₄₄ = 39.3, C₆₆ = 53.1.", "A polycrystal, by Hill's mean: bulk modulus 95.2 GPa, shear modulus 42.2 GPa, Young's modulus 110 GPa, Poisson's ratio 0.31.", "Held at the hybrid's lattice and not its own, and with its atoms relaxed, r²SCAN gives a bulk modulus of 103 GPa and a shear modulus of 40.2 GPa."]}, "run_times": {"this_calculation": ["r²SCAN relaxation in a fixed cell for the elastic constants (8 atoms, 384 k-points, 4 steps): 29 s on 4 vCPUs (AMD EPYC).", "r²SCAN relaxation in a fixed cell for the elastic constants, 4 runs (8 atoms, 384 k-points): from 12 s (4 steps) to 38 s (6 steps) on 16 vCPUs, summing to 1.7 min.", "HSEsol relaxation in a fixed cell for the elastic constants, 4 runs (8 atoms, 64 k-points): from 74 s (2 steps) to 5.0 min (6 steps) on 16 vCPUs, summing to 9.6 min.", "r²SCAN single point for the elastic constants, 8 runs (8 atoms): from 8 s (64 k-points) to 19 s (384 k-points) on 4 vCPUs (AMD EPYC), summing to 1.7 min.", "Together these used 3.2 vCPU-hours."]}}